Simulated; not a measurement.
{"formula": "MnAl2Sb2(PO4)6", "space_group": "R-3", "property": "orbital make-up of the electronic states", "method": {"name": "r²SCAN+U (U = 1.7 eV on Mn), with Löwdin's projections of the states", "program": "our DFT code", "known_error": "In our tests on eleven compounds of Cr to Ni, VASP's U, which acts on other orbitals than our DFT code's, gave the d states 1 to 9 points more of the valence edge, in one made the lowest empty state another band's, and moved the d states' centre up by up to 0.4 eV and the anion's p down by up to 0.6 in the five where those were compared, while another choice of orbitals often changes a share by 10 to 60% of itself."}, "notes": ["Our DFT code projects the states on free atoms' orbitals, made orthogonal by Löwdin's method, and our own script averages over energy, so counts and shares are approximate.", "A shell's centre is the mean energy of the middle 80% of its filled states, over all its element's atoms, and its marks are the means around their 10% and 90% points. Its count includes its share of the bonds, so a formally empty shell has one too.", "What a shell has below the lowest energy that is counted, as in the 2s bands of N, O and F, is left out, so its count can be short.", "Energies are from the valence-band top, and states are counted down to −12 eV, or −17 for Sb 5s. A shell may have gaps between its marks, so its centre is a mean and needn't be a level. Weight in a distant band can pull a mark far out, and the centre too.", "The U lowers the filled states of the shell that it acts on and raises the empty ones, so these figures depend on its size.", "The shares of the highest filled and the lowest empty state are means over any states that are degenerate with them. Those within 0.3 eV can differ, since a flatter band nearby can outweigh that state.", "The rest of the states lies in shells that aren't named, such as most elements' outer s, or in no orbital, as between the atoms. Most metals' empty p shells aren't projected on, so their neighbours' counts and shares take in part of that weight.", "These states are calculated without spin–orbit coupling, which would split Sb 5p.", "The remaining notes are on the crystal's structure and ground state.", "In our tests on oxides of divalent Mn or Ni, the gap in r²SCAN with a U was mostly too narrow, by up to 1.8 eV.", "r²SCAN+U can choose the wrong magnetic order, or give one to a crystal that really has none."], "caution": "The crystal's structure or ground state is in some doubt; see the notes after the results.", "structure": {"cell": {"a": 8.32, "c": 21.22}, "sites": [["Mn", "3a", 0, 0, 0], ["Al", "6c", 0, 0, 0.1442], ["Sb", "6c", 0, 0, 0.3579], ["P", "18f", 0.0104, 0.2923, 0.7517], ["O", "18f", 0.0067, 0.1901, 0.8098], ["O", "18f", -0.0145, 0.8187, 0.9157], ["O", "18f", 0.069, 0.2222, 0.6926], ["O", "18f", 0.0734, 0.2174, 0.4106]], "relaxed_in": "r²SCAN+U (U = 1.7 eV on Mn)", "starting_structure": "a calculated one from the Materials Project"}, "values": {"filled_shells": {"Mn 3d": {"electrons_per_atom": 5.1, "centre_eV": -2.03, "lower_mark_eV": -3.9, "upper_mark_eV": -0.4}, "Al 3p": {"electrons_per_atom": 0.8, "centre_eV": -5.62, "lower_mark_eV": -8.4, "upper_mark_eV": -2.6}, "Sb 5s": {"electrons_per_atom": 0.6, "centre_eV": -10.42, "lower_mark_eV": -11.5, "upper_mark_eV": -4.8}, "Sb 5p": {"electrons_per_atom": 1.1, "centre_eV": -7.11, "lower_mark_eV": -9.2, "upper_mark_eV": -3.1}, "P 3p": {"electrons_per_atom": 1.1, "centre_eV": -5.52, "lower_mark_eV": -7.9, "upper_mark_eV": -2.6}, "O 2p": {"electrons_per_atom": 5.1, "centre_eV": -3.17, "lower_mark_eV": -7.4, "upper_mark_eV": -0.7}}, "shares_within_0.3_eV_of_the_valence_band_top_percent": {"O 2p": 67, "Mn 3d": 29, "P 3p": 1, "the rest": 3}, "shares_within_0.3_eV_of_the_conduction_band_bottom_percent": {"Sb 5s": 41, "O 2p": 28, "P 3p": 1, "Al 3p": 1, "the rest": 28}, "shares_of_the_highest_filled_state_percent": {"O 2p": 71, "Mn 3d": 26, "the rest": 2}, "shares_of_the_lowest_empty_state_percent": {"Sb 5s": 39, "O 2p": 23, "the rest": 38}, "other_spins_edge_below_the_valence_band_top_eV": 0.32, "other_spins_edge_above_the_conduction_band_bottom_eV": 0.03, "top_and_bottom_have_opposite_spins": false}, "ground_state": {"method": "r²SCAN+U", "program": "our DFT code", "energy_above_hull_meV_per_atom": 0, "magnetic_order": "ferromagnetic", "kind_of_order_is_decided_in_this_method": false}, "notes_on_the_results": {"notes": ["The remaining notes are on the crystal's structure and ground state.", "The magnetic order is undecided, since the lowest states are too close to rank with confidence. The spins lie 8.3 Å or more apart and hardly couple, so they would be paramagnetic at all but the lowest temperatures."]}, "run_times": {"this_property": ["Our DFT code, r²SCAN+U single point with density of states (35 atoms, 4×4×4 k-mesh, 8×8×8 k-mesh for the density of states, spin-polarised): 1.9 min on 16 vCPUs (AMD EPYC)."]}}